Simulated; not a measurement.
{"formula": "Cr2Mn4Zn3N3", "space_group": "C2/c", "property": "relaxed structure and formation energy", "method": {"name": "r²SCAN", "program": "dft", "known_error": "On magnetic metals in our tests, it missed measured formation enthalpies by 0.08 eV per atom and volumes by 2% on average. Its competing phases and elements may have used any of our builds. Put on one zero, their energies agreed within 0.13 meV per atom in nine of ten, but about one magnetic run in fifty ended in another state."}, "notes": ["A learned potential took the relaxation's first steps, and DFT finished it. No distortion of lower symmetry was looked for, except any that an order of spins or orbitals brings, so the crystal may be unstable against one.", "The hull is built from a list of measured and predicted phases of these elements, in the same method. Most of those were relaxed by a learned potential and then loosely by DFT, which in a few left the potential's cell as it was.", "In our tests the cohesive energies of 22 transition metals missed by 0.4 eV per atom on average, and a compound carries its elements' errors in proportion.", "The states at the Fermi level are averaged over about 0.1 eV.", "A label such as Mn1 counts that element's sites, in the structure's order.", "Our list of phases has no other structure of this formula, so none was compared.", "r²SCAN can give a metal moments that are too large, or that the real one lacks, and can choose the wrong order.", "r²SCAN's large moments on Mn made several metals' volumes over 5% too large in our tests."], "structure": {"cell": {"a": 8.572, "b": 4.991, "c": 13.614, "beta": 102.23}, "sites": [["Cr", "8f", 0.0559, 0.085, 0.9125], ["Mn", "8f", 0.1122, 0.4197, 0.0882], ["Mn", "8f", 0.2196, 0.4139, 0.4117], ["Zn", "4e", 0, 0.5844, 0.25], ["Zn", "8f", 0.1661, 0.0826, 0.2493], ["N", "4c", 0.25, 0.25, 0], ["N", "8f", 0.0805, 0.2415, 0.4999]], "relaxed_in": "r²SCAN", "before_relaxation": {"source": "a calculated one from the Open Quantum Materials Database", "space_group": "C2/c", "cell": {"a": 8.544, "b": 4.948, "c": 12.983, "beta": 102.81}, "sites": [["Cr", "8f", 0.0592, 0.0837, 0.9253], ["Mn", "8f", 0.1116, 0.4164, 0.0877], ["Mn", "8f", 0.2213, 0.4156, 0.4123], ["Zn", "4e", 0, 0.5999, 0.25], ["Zn", "8f", 0.1593, 0.0774, 0.2503], ["N", "4c", 0.25, 0.25, 0], ["N", "8f", 0.0845, 0.2534, 0.5]]}}, "values": {"formation_energy_eV_per_atom": -0.395, "energy_above_hull_meV_per_atom": 69, "cohesive_energy_eV_per_atom": 3.62, "band_gap_eV": 0.0, "states_at_fermi_level_per_eV_per_atom": 0.29, "unenhanced_sommerfeld_coefficient_mJ_per_K2_per_mol_of_atoms": 0.69, "density_g_per_cm3": 6.56, "volume_Å3_per_atom": 11.86, "magnetic_order": "antiferromagnetic", "kind_of_order_is_decided_in_this_method": true, "net_moment_μB_per_formula_unit": 0.0, "dimensions_of_bonding": 3, "is_polar": false, "nearest_neighbours_Å": {"Cr–N": 2.0, "Mn–N": 2.03, "Mn–Zn": 2.71}, "neighbours": {"Cr": "3 N (2 at 2.00 and 1 at 2.01 Å), 3 Zn at 2.72 Å, 8 Mn at 2.85 to 2.90 Å and 1 Cr at 2.88 Å", "Mn1 and Mn2": "3 N at 2.03 to 2.06 Å, 3 Zn at 2.71 to 2.72 Å, 5 Mn at 2.84 to 2.91 Å and 4 Cr at 2.85 to 2.90 Å", "Zn1 and Zn2": "4 Mn at 2.71 to 2.72 Å, 2 Cr at 2.72 Å and 6 Zn at 2.85 to 2.88 Å [anticuboctahedron]", "N1": "2 Cr at 2.01 Å and 4 Mn (2 at 2.04 and 2 at 2.05 Å) [NCr₂Mn₄ octahedron]", "N2": "2 Cr at 2.00 Å and 4 Mn (2 at 2.03, 1 at 2.05 and 1 at 2.06 Å) [NCr₂Mn₄ octahedron]"}, "lowest_mixture_of_other_formulas": [{"formula": "Mn3ZnN", "space_group": "Pm-3m", "share_of_atoms": 0.417, "formation_energy_eV_per_atom": -0.362, "structure_is_from": "the Materials Project"}, {"formula": "CrN", "space_group": "Fm-3m", "share_of_atoms": 0.333, "formation_energy_eV_per_atom": -0.862, "structure_is_from": "the Materials Project"}, {"formula": "MnZn2", "space_group": "P6_3/mmc", "share_of_atoms": 0.25, "formation_energy_eV_per_atom": -0.105, "structure_is_by_analogy": true}], "energy_above_that_mixture_meV_per_atom": 69}, "notes_on_the_results": {"notes": ["Through its 3 N, Cr shares edges with 1 Cr and 2 Mn, and corners with 1 Cr (Cr–N–Cr 180°) and 8 Mn. Through its 3 N, each Mn shares edges with 1 Cr and 2 Mn, and corners with 4 Cr and 5 Mn (Mn–N–Mn 88 to 180°). That count leaves out Zn.", "The formation energy is relative to antiferromagnetic bcc Cr, antiferromagnetic δ-Mn (lower in r²SCAN than its usual form), hcp Zn and N₂ molecules."]}, "run_times": {"relaxation_and_ground_state": ["The learned potential PET-OMat, first guess at the structure, which DFT may not use (24 atoms): 12 s on 4 vCPUs (AMD EPYC).", "r²SCAN single point, 2 runs (24 atoms, 36 k-points, spin-polarised): 47 to 50 s each on 4 vCPUs (Intel Xeon).", "r²SCAN single point, 92 runs: from 9 s (24 atoms, 120 k-points, spin-polarised, light settings) to 3.7 min (24 atoms, 336 k-points, spin-polarised) on 16 vCPUs, summing to 59 min.", "r²SCAN relaxation, 7 runs (spin-polarised): from 66 s (24 atoms, 160 k-points, 6 steps) to 2.8 min (24 atoms, 160 k-points, 7 steps) on 16 vCPUs (Intel Xeon), summing to 12 min.", "r²SCAN single point with band energies (24 atoms, 300 k-points, bands at 219 k-points, spin-polarised): 3.8 min on 16 vCPUs (Intel Xeon).", "Together these used 20 vCPU-hours."]}}